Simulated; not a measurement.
{"formula": "Ca2Ir2ZnGa3", "space_group": "Cm", "property": "electric field gradients and quadrupole couplings", "method": {"name": "r²SCAN", "program": "dft", "known_error": "These runs use's own PAW data, which differ from the ground state's."}, "notes": ["The gradients are for atoms at rest. Vzz is the tensor's principal value of largest size. A coupling is the size of eQVzz/h, for the isotope's tabulated quadrupole moment Q (Stone, IAEA, INDC(NDS)-0833, 2021). A site's number counts its element's sites in the structure's order.", "Spin–orbit coupling is left out, which can move the gradients at and beside Ir. In our tests it moved some heavy elements' by next to nothing, and Bi's in Bi₂Se₃ by over half."], "caution": "Some of these results are doubtful; see the notes after them.", "values": {"sites": {"Ca1": {"Vzz_1e21_V_per_m2": -3.64, "asymmetry": 0.72, "isotope": "43Ca", "quadrupole_coupling_size_MHz": 3.59, "highest_NQR_line_MHz": 0.726}, "Ca2": {"Vzz_1e21_V_per_m2": -3.47, "asymmetry": 0.86, "isotope": "43Ca", "quadrupole_coupling_size_MHz": 3.43, "highest_NQR_line_MHz": 0.676}, "Ir1": {"Vzz_1e21_V_per_m2": 10.2, "asymmetry": 0.5, "Vzz_axis": "at 83° to its shortest bond (to Ga)", "isotope": "191Ir", "quadrupole_coupling_size_MHz": 202, "highest_NQR_line_MHz": 105}, "Ir2": {"Vzz_1e21_V_per_m2": 7.82, "asymmetry": 0.39, "Vzz_axis": "at 80° to its shortest bond (to Ga)", "isotope": "191Ir", "quadrupole_coupling_size_MHz": 154, "highest_NQR_line_MHz": 79.1}, "Zn": {"Vzz_1e21_V_per_m2": 6.98, "asymmetry": 0.24, "isotope": "67Zn", "quadrupole_coupling_size_MHz": 20.6, "highest_NQR_line_MHz": 6.11}, "Ga1": {"Vzz_1e21_V_per_m2": 7.5, "asymmetry": 0.26, "isotope": "69Ga", "quadrupole_coupling_size_MHz": 31.0, "highest_NQR_line_MHz": 15.7}, "Ga2": {"Vzz_1e21_V_per_m2": 7.16, "asymmetry": 0.27, "isotope": "69Ga", "quadrupole_coupling_size_MHz": 29.6, "highest_NQR_line_MHz": 15.0}, "Ga3": {"Vzz_1e21_V_per_m2": 9.1, "asymmetry": 0.26, "isotope": "69Ga", "quadrupole_coupling_size_MHz": 37.6, "highest_NQR_line_MHz": 19.0}}}, "structure": {"cell": {"a": 10.48, "b": 4.149, "c": 7.089, "beta": 90.62}, "sites": [["Ca", "2a", 0, 0, 0], ["Ca", "2a", 0.127, 0, 0.5044], ["Ir", "2a", 0.2766, 0, 0.9985], ["Ir", "2a", 0.8479, 0, 0.5159], ["Zn", "2a", 0.402, 0, 0.3113], ["Ga", "2a", 0.411, 0, 0.6971], ["Ga", "2a", 0.7144, 0, 0.8121], ["Ga", "2a", 0.7329, 0, 0.201]], "relaxed_in": "r²SCAN", "starting_structure": "a calculated one from the Open Quantum Materials Database"}, "ground_state": {"method": "r²SCAN", "program": "dft", "energy_above_hull_meV_per_atom": 39, "magnetic_order": "none"}, "notes_on_the_results": {"notes": ["By Löwdin's projections in the DFT code, Ir1's d orbitals hold 8.25 electrons, and dxy + dx²−y² − (dxz + dyz)/2 − dz² is −0.08, with z along the axis of Vzz; Ir2's d orbitals hold 8.30 electrons, and dxy + dx²−y² − (dxz + dyz)/2 − dz² is −0.08, with z along the axis of Vzz. These counts move charge from anions to cations, so they compare only between sites with like neighbours, and to about 0.03 electron. A positive imbalance makes Vzz more positive, but uneven p orbitals, which aren't counted, often outweigh it.", "The gradient at Ir1 and Ir2 is less sure than the known error says.", "At Ca1, Ca2, Zn, Ga1, Ga2 and Ga3, a coarser mesh of k-points may change the gradient by up to a quarter, or by 0.04 × 10²¹ V/m² where it is small.", "Where the asymmetry is near 1, Vzz's sign and axis say little."]}, "run_times": {"this_property": ["r²SCAN single point with electric field gradients (8 atoms, 2,560 k-points): 55 s on 16 vCPUs (Intel Xeon).", "r²SCAN single point with electric field gradients on a coarser k-mesh as a check (8 atoms, 1,296 k-points): 4.4 min on 4 vCPUs (Intel Xeon).", "r²SCAN single point (8 atoms, 576 k-points): 29 s on 16 vCPUs (AMD EPYC).", "Together these used 40 vCPU-minutes."]}}